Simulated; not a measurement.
{"formula": "ScZr2TiO", "space_group": "P4/mmm", "property": "optical response and colour of a metal", "method": {"name": "r²SCAN", "program": "dft", "known_error": "In our tests on 21 metals, its reflectance near 633 nm missed the measured one by 4 percentage points in the median, but by 19 to 28 in copper, TiN and AuAl₂, and in an earlier test by 38 in VN."}, "notes": ["The spectrum is that of independent particles, without local fields or spin–orbit coupling. The free electrons' damping isn't calculated, but taken as 0.1 eV. The transitions between bands are smeared by 0.1 eV, and their lifetimes, which would smooth peaks and dips, are left out.", "A reflectance is a flat surface's at normal incidence, and the colour is that of its mirror reflection in daylight. They and ε are means over polarisations. The film is free-standing and has that mean ε, and the sunlight is AM1.5G. The sphere is far smaller than the wavelength, and a value for a range is a mean over photon energy.", "These are the figures of the magnetic order that is given, and can change much with that order. The plasma energy and colour can be far off if the moments are false.", "The lowest plasmon is taken as the first energy at which ε₁ rises through zero with an ε₂ under 2, or under 5 if that zero is sharp. The strongest peak of energy loss can lie far higher. Over 8 eV ε₁ often grazes zero, so the plasmon can be many eV wide, and another zero could have counted. Its energy hasn't been tested against measurement.", "The remaining notes are on the crystal's structure and ground state.", "r²SCAN can give a metal moments that are too large, or that the real one lacks, and can choose the wrong order."], "values": {"unscreened_plasma_energy_of_free_electrons_eV": 2.91, "least_unscreened_plasma_energy_over_polarisations_eV": 2.53, "polarisation_of_plasmon_and_onset": "across c", "lowest_plasmon_eV": 8.7, "interband_onset_eV": null, "reflectance_percent": {"450 nm": 50, "550 nm": 56, "633 nm": 56, "650 nm": 56}, "permittivity_at_633_nm": {"ε1": -1.6, "ε2": 20}, "interband_ε2": {"0.5 eV": 69, "0.75 eV": 56, "1 eV": 39, "1.25 eV": 29, "1.5 eV": 25, "2 eV": 19, "3 eV": 13, "5 eV": 6.6}, "plasmonic_quality_−ε1/ε2_at_633_nm": 0.08, "colour_CIELAB": {"L*": 79, "a*": -2, "b*": 4, "C*": 5}, "sunlight_absorbed_by_an_opaque_piece_percent": 41, "daylight_through_a_10_nm_film_percent": 24, "width_of_hyperbolic_range_eV": 0.0, "absorption_of_a_small_sphere_in_water_um2_per_um3": {"400 to 700 nm": 17, "700 to 1350 nm": 5.2}, "mean_interband_ε2_from_800_to_2500_nm": 42}, "structure": {"cell": {"a": 4.538, "c": 4.315}, "sites": [["Sc", "1a", 0, 0, 0], ["Zr", "2e", 0, 0.5, 0.5], ["Ti", "1c", 0.5, 0.5, 0], ["O", "1b", 0, 0, 0.5]], "relaxed_in": "r²SCAN", "starting_structure": "a calculated one from the Alexandria database"}, "ground_state": {"method": "r²SCAN", "program": "dft", "energy_above_hull_meV_per_atom": 92, "magnetic_order": "antiferromagnetic"}, "notes_on_the_results": {"notes": ["The free electrons' plasma energy is 2.91 eV (3.1 across c and 2.5 along c). The plasmon is given for light polarised across c, where the crystal conducts best. That polarisation's ε₁ first rises through zero at 0.43 eV, but with an ε₂ of 84 that is too damped to count as a plasmon. The lowest zero that is sharp, or has little loss, is the plasmon at 8.70 eV.", "Up to 8 eV, the mean ε₂ of the transitions between bands has a local peak of 4.7 at 6.9 eV. For light polarised across c, the ε₂ of the transitions between bands is already over 1 at 0.3 eV, the lowest energy that is looked at, so no onset is given. A clear window, in which it stays under 1 just above the plasmon, is looked for only where the plasmon lies under 5 eV.", "At 633 nm, by axis, ε is −3.7 + 19i across c and 2.7 + 22i along c. Depending on the polarisation, it reflects 57% across c and 53% along c, a contrast of 3 points by the unrounded values.", "The absorption of a small sphere of it in water has no strong, clear peak between 0.5 and 5 eV, but rises to 81 μm² per μm³ by 5 eV. The sphere's plasmon needs ε₁ near −3.5 and a small ε₂.", "From 1.08 eV to 2.20 eV, ε₁ is negative for one polarisation and positive for another, and that is the widest of several such stretches. But to count as hyperbolic it has to be larger in size than ε₂ in both, and no such range is 0.05 eV wide. Within that stretch it comes nearest at 1.88 eV, where ε is −4.1 + 20i across c and 3.1 + 22i along c."]}, "run_times": {"this_property": ["r²SCAN single point with independent-particle optics (10 atoms, 8×8×8 k-mesh, 148 bands, k·p interpolation between the k-points, spin-polarised): 75 s on 16 vCPUs (AMD EPYC)."]}}